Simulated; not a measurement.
{"material": "NiSi₂ on 4H-SiC(0001)", "family": "contacts to silicon carbide", "design": {"semiconductor": "4H-SiC", "face": "(0001)", "contact": "NiSi2"}, "name": "NiSi₂ on 4H-SiC(0001)", "semiconductor": "4H-SiC", "semiconductor_face": "(0001)", "contact": "NiSi2", "contact_structure": "fluorite type", "contact_space_group": "Fm-3m", "spin": "none, so any magnetic order is left out", "terminating_element": null, "segregated_element": null, "method": "Periodic cells of alternating semiconductor and contact, each with two interfaces and its own orientation of the contact, which takes the strain. The learned potential PET-MAD chose each cell's endings and arrangement. Our DFT code then relaxed all but the semiconductor's middle in r²SCAN (PAW, 480 eV). A barrier joins r²SCAN's Fermi level to the bulk's HSE06 band edges through the electrostatic potential in that middle, with spin–orbit coupling in the valence edge. It is the named face's, and the interface energy is the mean of that face's and the opposite one's. The interface energy is against the bulk semiconductor and the strained contact, whose strain energy is the learned potential's, at the chemical potentials given, which are in the middle of any range that is left free, and against the pure element for any added atoms. That with no reservoir has each cell at the potentials that favour it least, of those that the two crystals allow. A relaxation has settled once its forces are under 0.12 eV/Å and the next step promises under 0.03 eV, or once they are under 0.35 eV/Å and two steps have gained under 0.03 eV.", "check_against_measurements": {"summary": "This method failed its comparison with measurements on such contacts. Against 8 published barriers of cleanly laid or reacted contacts on bare 6H-SiC, it was 0.39 eV off (root mean square), and 0.18 eV too high on average. Seven more, on oxygen-covered 3C-SiC, were 0.71 eV too low. Over all 15, the difference between two contacts was 0.51 eV off, which is worse than the 0.41 eV of predicting none, and had the right sign in only 12 of 23 pairs that differ by 0.2 eV or more. Most compounds, and interface energies, are unchecked. The calculated gaps are 0.11 to 0.14 eV under the measured ones in Hara's thesis (Kyoto University). So these values are this method's, and aren't known to be a real contact's.", "properties": {}}, "notes": ["on this polar face the barrier is rough, as the potential's slope in the semiconductor's middle is followed in a straight line to the face", "every interface is clean and at 0 K; the search lets the outer 3 to 4 Å of each crystal mix, which for a reactive metal can take up most or all of the contact, as that may be only 11 Å thick", "the search is short and can miss the lowest arrangement, and the barriers have no image lowering or band bending", "the k-mesh is shifted to leave out the zone's centre, so states at a band's very edge aren't sampled; a negative barrier means that the Fermi level lies in the band, and its size is rough", "VASP supplied the band edges' small steps from the k-mesh to the true extrema, and the spin–orbit shift", "the search could add or remove outer atoms, so the element that meets the contact needn't be the one that usually ends this face"], "electron_barrier_eV": 1.09, "hole_barrier_eV": 2.04, "hse06_band_gap_eV": 3.14, "interface_energy_J_per_m2": 1.61, "interface_energy_with_no_reservoir_J_per_m2": 1.67, "values_are": "means over the cells", "cells_without_a_result": 0, "barrier_standard_error_eV": 0.19, "barrier_standard_error_is": "from the 0.27 eV by which such a contact's cells usually scatter", "chemical_potentials_against_the_elements_eV": {"Si": -0.26, "C": -0.45, "Ni": -0.53}, "cells": [{"contact_face": "(100)", "contact_strains_percent": [2.8, -1.1], "area_angstrom2": 73.7, "formula": "C72Ni30Si131", "electron_barrier_eV": 0.92, "hole_barrier_eV": 2.22, "interface_energy_J_per_m2": 1.69, "rough_electron_barrier_at_the_opposite_face_eV": 1.5, "k_mesh": [6, 2, 1], "largest_force_eV_per_angstrom": 0.087, "relaxation_settled": true, "thickest_mixed_layer_angstrom": 0.0, "contact_atoms": 80, "contact_atoms_over_3.6_angstrom_from_the_semiconductors": 50, "structure_from_the_learned_potential": {"lattice_angstrom": [[0.0, 5.327, 0.0], [-13.841, -2.664, 0.0], [-0.156, 2.492, 36.288]], "species": ["Ni", "Ni", "Ni", "Ni", "Ni", "Si", "Si", "Si", "Si", "Si", "Si", "Si", "Si", "Si", "Si", "Ni", "Ni", "Ni", "Ni", "Ni", "Si", "Si", "Si", "Si", "Si", "Si", "Si", "Si", "Si", "C", "C", "C", "C", "C", "C", "C", "C", "C", "Si", "Si", "Si", "Si", "Si", "Si", "Si", "Si", "Si", "C", "C", "C", "C", "C", "C", "C", "C", "C", "Si", "Si", "Si", "Si", "Si", "Si", "Si", "Si", "Si", "C", "C", "C", "C", "C", "C", "C", "C", "C", "Si", "Si", "Si", "Si", "Si", "Si", "Si", "Si", "Si", "C", "C", "C", "C", "C", "C", "C", "C", "C", "Si", "Si", "Si", "Si", "Si", "Si", "Si", "Si", "Si", "C", "C", "C", "C", "C", "C", "C", "C", "C", "Si", "Si", "Si", "Si", "Si", "Si", "Si", "Si", "Si", "C", "C", "C", "C", "C", "C", "C", "C", "C", "Si", "Si", "Si", "Si", "Si", "Si", "Si", "Si", "Si", "C", "C", "C", "C", "C", "C", "C", "C", "C", "Si", "Si", "Si", "Si", "Si", "Si", "Si", "Si", "Si", "C", "C", "C", "C", "C", "C", "C", "C", "C", "Si", "Si", "Si", "Si", "Si", "Si", "Si", "Si", "Si", "Ni", "Ni", "Ni", "Ni", "Ni", "Si", "Si", "Si", "Si", "Si", "Si", "Si", "Si", "Si", "Si", "Ni", "Ni", "Ni", "Ni", "Ni", "Si", "Si", "Si", "Si", "Si", "Si", "Si", "Si", "Si", "Si", "Ni", "Ni", "Ni", "Ni", "Ni", "Si", "Si", "Si", "Si", "Si", "Si", "Si", "Si", "Si", "Si", "Ni", "Ni", "Ni", "Ni", "Ni", "Si", "Si", "Si", "Si", "Si", "Si", "Si", "Si", "Si", "Si"], "cartesian_positions_angstrom": [[-13.373, -2.188, -13.781], [-2.264, 3.121, -13.783], [-5.008, 0.449, -13.745], [-7.787, 3.134, -13.73], [-10.6, 0.455, -13.737], [-0.882, 1.78, -12.426], [-12.027, 1.798, -12.412], [-0.932, 4.493, -12.43], [-9.19, 1.787, -12.398], [-3.585, 1.761, -12.413], [-6.337, 1.836, -12.383], [-3.625, 4.46, -12.395], [-9.186, -0.862, -12.363], [-11.991, -0.872, -12.318], [-6.376, -0.901, -12.285], [-13.451, 0.542, -11.154], [-7.729, 0.561, -11.123], [-10.647, 3.04, -11.119], [-4.873, 3.067, -11.071], [-2.252, 0.442, -10.982], [-11.799, 1.455, -9.808], [-5.973, 1.448, -9.803], [-8.953, 2.059, -9.786], [-0.641, 1.797, -9.798], [-4.465, -0.486, -9.752], [-3.175, 2.116, -9.728], [-1.505, 4.087, -9.727], [-8.152, -1.014, -9.637], [-10.556, -0.623, -9.606], [-0.07, 1.729, -7.952], [-12.256, 1.746, -7.941], [-6.156, 1.774, -7.912], [-9.211, 1.787, -7.882], [-4.564, -0.839, -7.874], [-1.505, 4.415, -7.863], [-3.125, 1.812, -7.845], [-7.702, -0.879, -7.823], [-10.784, -0.9, -7.777], [-6.135, 3.563, -7.305], [-12.335, -1.808, -7.313], [-13.809, 0.858, -7.293], [-7.684, 0.898, -7.242], [-1.577, 0.87, -7.252], [-10.744, 0.89, -7.217], [-3.064, 3.571, -7.214], [-4.629, 0.914, -7.211], [-9.237, 3.543, -7.182], [-1.551, 0.883, -5.36], [-12.324, -1.787, -5.388], [-13.826, 0.874, -5.382], [-9.227, -1.78, -5.312], [-10.756, 0.895, -5.336], [-6.14, 3.554, -5.382], [-7.687, 0.896, -5.349], [-3.071, 3.558, -5.335], [-4.62, 0.896, -5.334], [-13.845, -0.896, -4.735], [-10.778, -0.892, -4.727], [-12.304, 1.774, -4.729], [-7.679, -0.886, -4.726], [-9.222, 1.774, -4.706], [-4.615, 4.443, -4.721], [-6.153, 1.786, -4.721], [-1.527, 4.434, -4.728], [-3.079, 1.779, -4.716], [-13.841, -0.888, -2.836], [-10.765, -0.888, -2.836], [-12.303, 1.776, -2.836], [-7.69, -0.888, -2.836], [-9.227, 1.776, -2.836], [-4.614, 4.44, -2.836], [-6.152, 1.776, -2.836], [-1.538, 4.44, -2.836], [-3.076, 1.776, -2.836], [-12.303, 0.0, -2.205], [-9.227, 0.0, -2.205], [-10.765, 2.664, -2.205], [-6.152, 0.0, -2.205], [-7.69, 2.664, -2.205], [-3.076, 0.0, -2.205], [-4.614, 2.664, -2.205], [0.0, 0.0, -2.205], [-1.538, 2.664, -2.205], [-12.303, 0.0, -0.312], [-9.227, 0.0, -0.312], [-10.765, 2.664, -0.312], [-6.152, 0.0, -0.312], [-7.69, 2.664, -0.312], [-3.076, 0.0, -0.312], [-4.614, 2.664, -0.312], [0.0, 0.0, -0.312], [-1.538, 2.664, -0.312], [-13.841, -0.888, 0.312], [-10.765, -0.888, 0.312], [-12.303, 1.776, 0.312], [-7.69, -0.888, 0.312], [-9.227, 1.776, 0.312], [-4.614, 4.44, 0.312], [-6.152, 1.776, 0.312], [-1.538, 4.44, 0.312], [-3.076, 1.776, 0.312], [-13.841, -0.888, 2.199], [-10.765, -0.888, 2.199], [-12.303, 1.776, 2.199], [-7.69, -0.888, 2.199], [-9.227, 1.776, 2.199], [-4.614, 4.44, 2.199], [-6.152, 1.776, 2.199], [-1.538, 4.44, 2.199], [-3.076, 1.776, 2.199], [-1.538, 0.888, 2.83], [-12.303, -1.776, 2.83], [-13.841, 0.888, 2.83], [-9.227, -1.776, 2.83], [-10.765, 0.888, 2.83], [-6.152, 3.552, 2.83], [-7.69, 0.888, 2.83], [-3.076, 3.552, 2.83], [-4.614, 0.888, 2.83], [-1.544, 0.89, 4.734], [-12.307, -1.774, 4.724], [-13.842, 0.892, 4.733], [-9.223, -1.774, 4.724], [-10.764, 0.887, 4.732], [-6.144, 3.554, 4.733], [-7.688, 0.892, 4.733], [-3.074, 3.55, 4.739], [-4.615, 0.887, 4.739], [-13.846, -0.887, 5.34], [-10.765, -0.896, 5.335], [-12.301, 1.782, 5.34], [-7.685, -0.888, 5.34], [-9.228, 1.782, 5.341], [-4.606, 4.439, 5.356], [-6.152, 1.781, 5.349], [-1.538, 4.445, 5.35], [-3.082, 1.775, 5.356], [-0.007, 1.778, 7.237], [-7.682, -0.886, 7.237], [-10.765, -0.91, 7.227], [-12.3, 1.782, 7.239], [-9.228, 1.782, 7.24], [-6.158, 1.788, 7.254], [-1.528, 4.452, 7.257], [-3.089, 1.774, 7.272], [-4.597, 4.438, 7.272], [-12.299, 0.001, 7.818], [-9.231, 0.002, 7.819], [-6.146, 0.011, 7.85], [-1.544, 2.675, 7.854], [-10.764, 2.643, 7.879], [-4.631, 2.662, 7.894], [-3.056, -0.0, 7.895], [-7.7, 2.671, 7.877], [-13.826, 2.672, 7.877], [-12.286, -0.015, 9.691], [-9.25, -0.014, 9.691], [-6.145, 0.014, 9.734], [-1.55, 2.679, 9.743], [-7.72, 2.682, 9.801], [-13.81, 2.683, 9.8], [-10.768, 2.587, 9.824], [-4.636, 2.642, 9.844], [-3.063, -0.016, 9.851], [-10.767, -0.904, 10.247], [-4.64, -0.868, 10.351], [-3.058, 1.8, 10.366], [-7.7, -0.851, 10.368], [0.004, 1.812, 10.373], [-6.267, 1.733, 10.468], [-1.428, 4.404, 10.457], [-9.179, 1.702, 10.463], [-12.349, 1.702, 10.464], [-10.74, 2.981, 11.953], [-2.592, 0.299, 12.004], [-5.046, 2.961, 11.993], [-7.946, 0.34, 12.25], [-13.522, 0.34, 12.251], [-6.531, -1.068, 13.196], [-1.095, 1.591, 13.191], [-6.464, 1.661, 13.214], [-1.17, 4.325, 13.205], [-9.392, 1.668, 13.241], [-12.076, 1.665, 13.246], [-12.087, -1.034, 13.235], [-9.376, -1.039, 13.232], [-3.829, 4.284, 13.321], [-3.808, 1.625, 13.321], [-7.941, 2.955, 14.6], [-13.523, -2.373, 14.597], [-5.194, 0.276, 14.662], [-2.437, 2.94, 14.657], [-10.728, 0.294, 14.644], [-3.817, 4.273, 15.95], [-1.038, 1.614, 15.915], [-9.334, -1.042, 15.907], [-6.586, 1.615, 15.927], [-12.129, 1.628, 15.913], [-6.59, -1.048, 15.925], [-3.816, 1.613, 15.951], [-12.126, -1.044, 15.902], [-9.331, 1.626, 15.918], [-1.043, 4.28, 15.916], [-7.969, 0.286, 17.269], [-5.21, 2.947, 17.272], [-13.494, 0.287, 17.254], [-10.727, 2.958, 17.242], [-2.425, 0.284, 17.263], [-3.818, 1.611, 18.583], [-1.036, 4.28, 18.566], [-9.35, 1.624, 18.583], [-6.589, -1.048, 18.589], [-12.103, -1.04, 18.571], [-6.591, 1.617, 18.594], [-3.82, 4.281, 18.582], [-12.105, 1.62, 18.573], [-9.351, -1.045, 18.587], [-1.039, 1.621, 18.565], [-7.969, 2.951, 19.925], [-5.203, 0.283, 19.908], [-13.49, -2.372, 19.885], [-10.728, 0.291, 19.916], [-2.43, 2.949, 19.889], [-3.806, 4.277, 21.224], [-1.044, 1.62, 21.211], [-9.347, -1.04, 21.261], [-6.571, 1.623, 21.265], [-12.12, 1.622, 21.247], [-6.57, -1.051, 21.256], [-3.812, 1.612, 21.223], [-12.125, -1.044, 21.236], [-9.35, 1.621, 21.265], [-1.044, 4.294, 21.198]]}, "structure_relaxed_in_r2scan": {"lattice_angstrom": [[0.0, 5.327, 0.0], [-13.841, -2.664, 0.0], [-0.152, 2.495, 36.284]], "species": ["Ni", "Ni", "Ni", "Ni", "Ni", "Si", "Si", "Si", "Si", "Si", "Si", "Si", "Si", "Si", "Si", "Ni", "Ni", "Ni", "Ni", "Ni", "Si", "Si", "Si", "Si", "Si", "Si", "Si", "Si", "Si", "C", "C", "C", "C", "C", "C", "C", "C", "C", "Si", "Si", "Si", "Si", "Si", "Si", "Si", "Si", "Si", "C", "C", "C", "C", "C", "C", "C", "C", "C", "Si", "Si", "Si", "Si", "Si", "Si", "Si", "Si", "Si", "C", "C", "C", "C", "C", "C", "C", "C", "C", "Si", "Si", "Si", "Si", "Si", "Si", "Si", "Si", "Si", "C", "C", "C", "C", "C", "C", "C", "C", "C", "Si", "Si", "Si", "Si", "Si", "Si", "Si", "Si", "Si", "C", "C", "C", "C", "C", "C", "C", "C", "C", "Si", "Si", "Si", "Si", "Si", "Si", "Si", "Si", "Si", "C", "C", "C", "C", "C", "C", "C", "C", "C", "Si", "Si", "Si", "Si", "Si", "Si", "Si", "Si", "Si", "C", "C", "C", "C", "C", "C", "C", "C", "C", "Si", "Si", "Si", "Si", "Si", "Si", "Si", "Si", "Si", "C", "C", "C", "C", "C", "C", "C", "C", "C", "Si", "Si", "Si", "Si", "Si", "Si", "Si", "Si", "Si", "Ni", "Ni", "Ni", "Ni", "Ni", "Si", "Si", "Si", "Si", "Si", "Si", "Si", "Si", "Si", "Si", "Ni", "Ni", "Ni", "Ni", "Ni", "Si", "Si", "Si", "Si", "Si", "Si", "Si", "Si", "Si", "Si", "Ni", "Ni", "Ni", "Ni", "Ni", "Si", "Si", "Si", "Si", "Si", "Si", "Si", "Si", "Si", "Si", "Ni", "Ni", "Ni", "Ni", "Ni", "Si", "Si", "Si", "Si", "Si", "Si", "Si", "Si", "Si", "Si"], "cartesian_positions_angstrom": [[-13.381, -2.179, -13.788], [-2.26, 3.129, -13.79], [-5.005, 0.457, -13.735], [-7.782, 3.146, -13.725], [-10.615, 0.466, -13.73], [-0.886, 1.785, -12.42], [-12.047, 1.795, -12.404], [-0.927, 4.503, -12.433], [-9.191, 1.794, -12.383], [-3.573, 1.762, -12.398], [-6.346, 1.858, -12.365], [-3.615, 4.471, -12.378], [-9.193, -0.85, -12.341], [-12.01, -0.873, -12.319], [-6.374, -0.894, -12.268], [-13.468, 0.554, -11.143], [-7.726, 0.583, -11.115], [-10.66, 3.02, -11.129], [-4.858, 3.062, -11.076], [-2.231, 0.437, -10.989], [-11.807, 1.462, -9.807], [-5.984, 1.462, -9.801], [-8.966, 2.085, -9.784], [-0.621, 1.788, -9.794], [-4.48, -0.483, -9.759], [-3.182, 2.071, -9.739], [-1.485, 4.068, -9.742], [-8.194, -0.977, -9.628], [-10.565, -0.637, -9.617], [-0.065, 1.732, -7.946], [-12.256, 1.745, -7.938], [-6.153, 1.779, -7.906], [-9.208, 1.795, -7.879], [-4.565, -0.84, -7.877], [-1.504, 4.409, -7.871], [-3.122, 1.803, -7.847], [-7.704, -0.87, -7.814], [-10.783, -0.897, -7.775], [-6.138, 3.568, -7.307], [-12.33, -1.806, -7.312], [-13.807, 0.86, -7.29], [-7.683, 0.907, -7.242], [-1.574, 0.865, -7.257], [-10.743, 0.89, -7.218], [-3.065, 3.562, -7.221], [-4.63, 0.913, -7.212], [-9.234, 3.549, -7.178], [-1.551, 0.879, -5.359], [-12.324, -1.789, -5.382], [-13.826, 0.872, -5.375], [-9.228, -1.78, -5.307], [-10.756, 0.895, -5.332], [-6.14, 3.556, -5.378], [-7.686, 0.9, -5.343], [-3.072, 3.556, -5.336], [-4.62, 0.896, -5.33], [-13.844, -0.899, -4.738], [-10.778, -0.893, -4.731], [-12.303, 1.774, -4.732], [-7.68, -0.884, -4.73], [-9.222, 1.775, -4.709], [-4.616, 4.442, -4.725], [-6.153, 1.788, -4.724], [-1.529, 4.432, -4.732], [-3.079, 1.776, -4.721], [-13.841, -0.888, -2.836], [-10.765, -0.888, -2.836], [-12.303, 1.776, -2.836], [-7.69, -0.888, -2.836], [-9.227, 1.776, -2.836], [-4.614, 4.44, -2.836], [-6.152, 1.776, -2.836], [-1.538, 4.44, -2.836], [-3.076, 1.776, -2.836], [-12.303, 0.0, -2.205], [-9.227, 0.0, -2.205], [-10.765, 2.664, -2.205], [-6.152, 0.0, -2.205], [-7.69, 2.664, -2.205], [-3.076, 0.0, -2.205], [-4.614, 2.664, -2.205], [0.0, 0.0, -2.205], [-1.538, 2.664, -2.205], [-12.303, 0.0, -0.312], [-9.227, 0.0, -0.312], [-10.765, 2.664, -0.312], [-6.152, 0.0, -0.312], [-7.69, 2.664, -0.312], [-3.076, 0.0, -0.312], [-4.614, 2.664, -0.312], [0.0, 0.0, -0.312], [-1.538, 2.664, -0.312], [-13.841, -0.888, 0.312], [-10.765, -0.888, 0.312], [-12.303, 1.776, 0.312], [-7.69, -0.888, 0.312], [-9.227, 1.776, 0.312], [-4.614, 4.44, 0.312], [-6.152, 1.776, 0.312], [-1.538, 4.44, 0.312], [-3.076, 1.776, 0.312], [-13.841, -0.888, 2.199], [-10.765, -0.888, 2.199], [-12.303, 1.776, 2.199], [-7.69, -0.888, 2.199], [-9.227, 1.776, 2.199], [-4.614, 4.44, 2.199], [-6.152, 1.776, 2.199], [-1.538, 4.44, 2.199], [-3.076, 1.776, 2.199], [-1.538, 0.888, 2.83], [-12.303, -1.776, 2.83], [-13.841, 0.888, 2.83], [-9.227, -1.776, 2.83], [-10.765, 0.888, 2.83], [-6.152, 3.552, 2.83], [-7.69, 0.888, 2.83], [-3.076, 3.552, 2.83], [-4.614, 0.888, 2.83], [-1.543, 0.888, 4.729], [-12.307, -1.778, 4.718], [-13.842, 0.888, 4.729], [-9.222, -1.778, 4.717], [-10.765, 0.884, 4.728], [-6.145, 3.551, 4.728], [-7.688, 0.888, 4.729], [-3.072, 3.548, 4.733], [-4.616, 0.884, 4.734], [-13.844, -0.891, 5.343], [-10.765, -0.901, 5.332], [-12.302, 1.778, 5.344], [-7.685, -0.89, 5.342], [-9.228, 1.778, 5.344], [-4.606, 4.434, 5.356], [-6.152, 1.779, 5.351], [-1.536, 4.442, 5.352], [-3.082, 1.771, 5.357], [-0.003, 1.776, 7.231], [-7.685, -0.887, 7.23], [-10.764, -0.914, 7.213], [-12.301, 1.78, 7.236], [-9.227, 1.78, 7.236], [-6.158, 1.783, 7.247], [-1.53, 4.447, 7.248], [-3.085, 1.77, 7.263], [-4.602, 4.432, 7.262], [-12.292, -0.002, 7.825], [-9.236, -0.002, 7.824], [-6.146, 0.007, 7.856], [-1.54, 2.671, 7.86], [-10.764, 2.642, 7.881], [-4.629, 2.656, 7.893], [-3.059, -0.007, 7.892], [-7.698, 2.67, 7.881], [-13.83, 2.671, 7.882], [-12.28, -0.021, 9.69], [-9.248, -0.021, 9.688], [-6.146, 0.004, 9.733], [-1.54, 2.669, 9.738], [-7.712, 2.679, 9.789], [-13.815, 2.68, 9.79], [-10.764, 2.594, 9.824], [-4.625, 2.631, 9.835], [-3.064, -0.03, 9.831], [-10.764, -0.893, 10.286], [-4.647, -0.877, 10.38], [-3.039, 1.787, 10.385], [-7.701, -0.858, 10.385], [0.013, 1.807, 10.392], [-6.254, 1.731, 10.466], [-1.436, 4.401, 10.461], [-9.171, 1.698, 10.464], [-12.354, 1.699, 10.462], [-10.747, 2.967, 11.992], [-2.586, 0.296, 12.042], [-5.08, 2.961, 12.04], [-7.953, 0.343, 12.24], [-13.524, 0.334, 12.249], [-6.534, -1.047, 13.214], [-1.115, 1.61, 13.207], [-6.497, 1.66, 13.249], [-1.151, 4.326, 13.228], [-9.379, 1.661, 13.256], [-12.099, 1.652, 13.266], [-12.085, -1.024, 13.26], [-9.386, -1.029, 13.252], [-3.835, 4.284, 13.339], [-3.819, 1.627, 13.333], [-7.947, 2.978, 14.599], [-13.535, -2.349, 14.594], [-5.212, 0.281, 14.686], [-2.434, 2.944, 14.682], [-10.726, 0.298, 14.663], [-3.822, 4.283, 15.975], [-1.035, 1.63, 15.944], [-9.323, -1.024, 15.933], [-6.601, 1.629, 15.95], [-12.136, 1.64, 15.928], [-6.606, -1.034, 15.956], [-3.828, 1.621, 15.976], [-12.139, -1.03, 15.923], [-9.328, 1.633, 15.938], [-1.04, 4.293, 15.939], [-7.973, 0.305, 17.307], [-5.225, 2.955, 17.29], [-13.49, 0.306, 17.29], [-10.725, 2.972, 17.248], [-2.428, 0.294, 17.282], [-3.827, 1.622, 18.599], [-1.043, 4.291, 18.59], [-9.357, 1.637, 18.612], [-6.597, -1.034, 18.614], [-12.096, -1.023, 18.589], [-6.596, 1.626, 18.627], [-3.825, 4.29, 18.594], [-12.096, 1.633, 18.594], [-9.355, -1.031, 18.61], [-1.04, 1.633, 18.578], [-7.976, 2.966, 19.942], [-5.206, 0.287, 19.918], [-13.486, -2.356, 19.883], [-10.728, 0.299, 19.939], [-2.441, 2.953, 19.9], [-3.81, 4.291, 21.23], [-1.041, 1.63, 21.203], [-9.345, -1.025, 21.281], [-6.567, 1.638, 21.275], [-12.122, 1.638, 21.247], [-6.568, -1.04, 21.27], [-3.817, 1.618, 21.228], [-12.128, -1.035, 21.241], [-9.348, 1.631, 21.286], [-1.042, 4.307, 21.188]]}}, {"contact_face": "(100)", "contact_strains_percent": [-1.1, -4.8], "area_angstrom2": 41.0, "formula": "C45Ni13Si73", "electron_barrier_eV": 1.27, "hole_barrier_eV": 1.86, "interface_energy_J_per_m2": 1.52, "rough_electron_barrier_at_the_opposite_face_eV": 1.22, "k_mesh": [6, 4, 1], "largest_force_eV_per_angstrom": 0.083, "relaxation_settled": true, "thickest_mixed_layer_angstrom": 0.0, "contact_atoms": 41, "contact_atoms_over_3.6_angstrom_from_the_semiconductors": 27, "structure_from_the_learned_potential": {"lattice_angstrom": [[0.0, 5.327, 0.0], [-7.689, -2.664, 0.0], [-2.43, -1.008, 35.95]], "species": ["Si", "Si", "Si", "Si", "Si", "Si", "Ni", "Ni", "Ni", "Si", "Si", "Si", "Si", "Si", "C", "C", "C", "C", "C", "Si", "Si", "Si", "Si", "Si", "C", "C", "C", "C", "C", "Si", "Si", "Si", "Si", "Si", "C", "C", "C", "C", "C", "Si", "Si", "Si", "Si", "Si", "C", "C", "C", "C", "C", "Si", "Si", "Si", "Si", "Si", "C", "C", "C", "C", "C", "Si", "Si", "Si", "Si", "Si", "C", "C", "C", "C", "C", "Si", "Si", "Si", "Si", "Si", "C", "C", "C", "C", "C", "Si", "Si", "Si", "Si", "Si", "C", "C", "C", "C", "C", "Si", "Si", "Si", "Si", "Si", "C", "C", "C", "C", "C", "Si", "Si", "Si", "Si", "Si", "Si", "Si", "Si", "Si", "Ni", "Si", "Ni", "Ni", "Ni", "Si", "Si", "Si", "Si", "Si", "Si", "Ni", "Ni", "Ni", "Si", "Si", "Si", "Si", "Si", "Si", "Ni", "Ni", "Ni"], "cartesian_positions_angstrom": [[-6.708, 0.084, -14.997], [-6.742, 2.706, -14.955], [-4.205, 2.674, -14.95], [-4.171, 0.032, -14.949], [-1.605, 2.742, -14.945], [-1.609, 0.036, -14.848], [-0.267, 1.474, -13.644], [-2.949, 3.981, -13.584], [-5.471, 1.336, -13.471], [-1.878, 2.363, -12.299], [-7.038, 2.674, -12.296], [-3.328, 0.411, -12.25], [-6.17, -0.346, -12.204], [-4.533, 2.988, -12.205], [-7.632, 2.626, -10.465], [-1.557, 2.641, -10.429], [-3.13, 0.038, -10.382], [-6.18, -0.024, -10.35], [-4.577, 2.692, -10.33], [-1.542, 4.436, -9.874], [-0.02, 1.75, -9.784], [-6.127, 1.759, -9.752], [-4.623, -0.873, -9.71], [-3.073, 1.788, -9.71], [-1.536, 4.439, -7.942], [-0.012, 1.76, -7.894], [-6.146, 1.771, -7.874], [-4.616, -0.882, -7.843], [-3.073, 1.777, -7.845], [-0.006, 3.547, -7.266], [-1.537, 0.874, -7.247], [-3.066, 3.558, -7.241], [-6.157, -1.778, -7.238], [-4.613, 0.89, -7.217], [-1.536, 0.881, -5.354], [-6.154, -1.777, -5.349], [-7.693, 0.885, -5.365], [-3.07, 3.556, -5.35], [-4.614, 0.891, -5.337], [-7.691, -0.89, -4.725], [-4.614, -0.888, -4.722], [-6.156, 1.774, -4.723], [-1.535, 4.438, -4.722], [-3.072, 1.777, -4.723], [-7.69, -0.888, -2.836], [-4.614, -0.888, -2.836], [-6.152, 1.776, -2.836], [-1.538, 4.44, -2.836], [-3.076, 1.776, -2.836], [-6.152, 0.0, -2.205], [-3.076, 0.0, -2.205], [-4.614, 2.664, -2.205], [0.0, 0.0, -2.205], [-1.538, 2.664, -2.205], [-6.152, 0.0, -0.312], [-3.076, 0.0, -0.312], [-4.614, 2.664, -0.312], [0.0, 0.0, -0.312], [-1.538, 2.664, -0.312], [-7.69, -0.888, 0.312], [-4.614, -0.888, 0.312], [-6.152, 1.776, 0.312], [-1.538, 4.44, 0.312], [-3.076, 1.776, 0.312], [-7.69, -0.888, 2.199], [-4.614, -0.888, 2.199], [-6.152, 1.776, 2.199], [-1.538, 4.44, 2.199], [-3.076, 1.776, 2.199], [-1.538, 0.888, 2.83], [-6.152, -1.776, 2.83], [-7.69, 0.888, 2.83], [-3.076, 3.552, 2.83], [-4.614, 0.888, 2.83], [-1.536, 0.887, 4.729], [-6.153, -1.775, 4.729], [-7.69, 0.888, 4.727], [-3.076, 3.553, 4.727], [-4.613, 0.89, 4.728], [-7.69, -0.886, 5.351], [-4.615, -0.886, 5.346], [-6.153, 1.776, 5.348], [-1.537, 4.438, 5.349], [-3.072, 1.778, 5.345], [-3.068, 1.779, 7.238], [-4.613, -0.885, 7.239], [-6.156, 1.776, 7.243], [-1.535, 4.438, 7.244], [-7.691, -0.882, 7.25], [-4.611, 2.661, 7.851], [-3.071, 0.003, 7.855], [-0.004, 0.008, 7.868], [-6.151, 0.0, 7.87], [-1.538, 2.665, 7.885], [-4.622, 2.653, 9.741], [-3.066, -0.006, 9.747], [-0.013, 0.011, 9.772], [-6.141, -0.001, 9.789], [-1.544, 2.659, 9.818], [-4.58, -0.908, 10.357], [-6.172, 1.787, 10.367], [-1.54, 4.446, 10.404], [-3.105, 1.741, 10.412], [-7.679, -0.89, 10.449], [-4.371, -1.213, 12.69], [-6.255, 2.018, 12.694], [-1.605, 4.56, 12.756], [-3.766, 1.554, 12.774], [-1.506, 1.635, 12.848], [-6.902, -0.845, 12.8], [-5.343, 0.383, 14.036], [-2.842, 3.183, 14.13], [-0.091, 0.239, 14.177], [-1.477, 1.719, 15.299], [-4.036, 1.726, 15.47], [-6.604, -0.971, 15.496], [-1.474, 4.365, 15.5], [-4.074, -0.908, 15.515], [-6.568, 1.652, 15.537], [-5.31, 3.033, 16.893], [-2.756, 0.417, 16.841], [-0.202, 3.0, 16.862], [-1.479, 4.379, 18.196], [-6.601, -0.973, 18.248], [-4.03, 1.707, 18.264], [-4.03, -0.943, 18.243], [-1.478, 1.706, 18.241], [-6.6, 1.684, 18.239], [-5.319, 0.358, 19.618], [-2.751, 3.069, 19.597], [-0.198, 0.353, 19.583]]}, "structure_relaxed_in_r2scan": {"lattice_angstrom": [[0.0, 5.327, 0.0], [-7.689, -2.664, 0.0], [-2.437, -1.016, 35.995]], "species": ["Si", "Si", "Si", "Si", "Si", "Si", "Ni", "Ni", "Ni", "Si", "Si", "Si", "Si", "Si", "C", "C", "C", "C", "C", "Si", "Si", "Si", "Si", "Si", "C", "C", "C", "C", "C", "Si", "Si", "Si", "Si", "Si", "C", "C", "C", "C", "C", "Si", "Si", "Si", "Si", "Si", "C", "C", "C", "C", "C", "Si", "Si", "Si", "Si", "Si", "C", "C", "C", "C", "C", "Si", "Si", "Si", "Si", "Si", "C", "C", "C", "C", "C", "Si", "Si", "Si", "Si", "Si", "C", "C", "C", "C", "C", "Si", "Si", "Si", "Si", "Si", "C", "C", "C", "C", "C", "Si", "Si", "Si", "Si", "Si", "C", "C", "C", "C", "C", "Si", "Si", "Si", "Si", "Si", "Si", "Si", "Si", "Si", "Ni", "Si", "Ni", "Ni", "Ni", "Si", "Si", "Si", "Si", "Si", "Si", "Ni", "Ni", "Ni", "Si", "Si", "Si", "Si", "Si", "Si", "Ni", "Ni", "Ni"], "cartesian_positions_angstrom": [[-6.694, 0.095, -15.006], [-6.727, 2.711, -14.94], [-4.207, 2.684, -14.938], [-4.167, 0.044, -14.943], [-1.597, 2.761, -14.941], [-1.595, 0.045, -14.852], [-0.25, 1.501, -13.635], [-2.955, 3.986, -13.58], [-5.468, 1.334, -13.465], [-1.867, 2.373, -12.294], [-7.05, 2.684, -12.295], [-3.345, 0.424, -12.257], [-6.157, -0.366, -12.209], [-4.523, 2.959, -12.215], [-7.634, 2.631, -10.456], [-1.555, 2.64, -10.418], [-3.131, 0.039, -10.382], [-6.177, -0.026, -10.347], [-4.577, 2.688, -10.328], [-1.544, 4.437, -9.876], [-0.018, 1.755, -9.783], [-6.126, 1.757, -9.757], [-4.621, -0.88, -9.712], [-3.072, 1.788, -9.713], [-1.538, 4.443, -7.934], [-0.012, 1.76, -7.885], [-6.146, 1.771, -7.87], [-4.617, -0.881, -7.839], [-3.074, 1.778, -7.84], [-0.009, 3.547, -7.27], [-1.539, 0.876, -7.248], [-3.067, 3.559, -7.245], [-6.158, -1.778, -7.24], [-4.614, 0.892, -7.222], [-1.537, 0.88, -5.349], [-6.155, -1.778, -5.346], [-7.694, 0.886, -5.363], [-3.07, 3.555, -5.348], [-4.616, 0.89, -5.335], [-7.692, -0.889, -4.729], [-4.613, -0.889, -4.725], [-6.157, 1.774, -4.726], [-1.536, 4.437, -4.724], [-3.073, 1.776, -4.726], [-7.69, -0.888, -2.836], [-4.614, -0.888, -2.836], [-6.152, 1.776, -2.836], [-1.538, 4.44, -2.836], [-3.076, 1.776, -2.836], [-6.152, 0.0, -2.205], [-3.076, 0.0, -2.205], [-4.614, 2.664, -2.205], [0.0, 0.0, -2.205], [-1.538, 2.664, -2.205], [-6.152, 0.0, -0.312], [-3.076, 0.0, -0.312], [-4.614, 2.664, -0.312], [0.0, 0.0, -0.312], [-1.538, 2.664, -0.312], [-7.69, -0.888, 0.312], [-4.614, -0.888, 0.312], [-6.152, 1.776, 0.312], [-1.538, 4.44, 0.312], [-3.076, 1.776, 0.312], [-7.69, -0.888, 2.199], [-4.614, -0.888, 2.199], [-6.152, 1.776, 2.199], [-1.538, 4.44, 2.199], [-3.076, 1.776, 2.199], [-1.538, 0.888, 2.83], [-6.152, -1.776, 2.83], [-7.69, 0.888, 2.83], [-3.076, 3.552, 2.83], [-4.614, 0.888, 2.83], [-1.537, 0.886, 4.723], [-6.154, -1.774, 4.723], [-7.692, 0.886, 4.72], [-3.076, 3.552, 4.72], [-4.614, 0.891, 4.722], [-7.692, -0.886, 5.351], [-4.615, -0.885, 5.344], [-6.156, 1.776, 5.346], [-1.538, 4.436, 5.348], [-3.073, 1.778, 5.345], [-3.073, 1.779, 7.23], [-4.615, -0.883, 7.228], [-6.159, 1.777, 7.231], [-1.538, 4.435, 7.234], [-7.693, -0.883, 7.242], [-4.616, 2.664, 7.849], [-3.072, 0.003, 7.857], [-0.008, 0.006, 7.867], [-6.152, 0.001, 7.871], [-1.542, 2.662, 7.885], [-4.624, 2.654, 9.727], [-3.066, -0.006, 9.734], [-0.018, 0.005, 9.755], [-6.147, -0.004, 9.778], [-1.55, 2.652, 9.81], [-4.58, -0.907, 10.364], [-6.174, 1.786, 10.364], [-1.542, 4.44, 10.412], [-3.114, 1.739, 10.416], [-7.686, -0.901, 10.454], [-4.365, -1.184, 12.698], [-6.235, 2.02, 12.686], [-1.604, 4.572, 12.764], [-3.767, 1.585, 12.776], [-1.499, 1.62, 12.823], [-6.88, -0.877, 12.805], [-5.346, 0.385, 14.071], [-2.846, 3.195, 14.145], [-0.074, 0.223, 14.194], [-1.472, 1.712, 15.307], [-4.03, 1.738, 15.469], [-6.597, -0.986, 15.508], [-1.466, 4.355, 15.502], [-4.077, -0.912, 15.533], [-6.559, 1.651, 15.566], [-5.3, 3.026, 16.924], [-2.755, 0.428, 16.85], [-0.196, 2.986, 16.891], [-1.478, 4.383, 18.205], [-6.598, -0.985, 18.278], [-4.025, 1.714, 18.297], [-4.024, -0.937, 18.26], [-1.479, 1.699, 18.266], [-6.595, 1.679, 18.266], [-5.31, 0.352, 19.659], [-2.74, 3.084, 19.624], [-0.198, 0.343, 19.617]]}}], "notes_on_the_results": {"notes": ["the search could add or remove atoms at the chemical potentials given, as if from a reservoir, and the interface energy includes what that gained; had the two crystals been their only source, with pure elements left over, the same cells would give 1.67 J/m², or less if those elements reacted in turn"]}, "run_times": ["structure search with the learned potential PET-MAD, 4 runs (109 to 233 atoms): 500 to 1,282 s each on 16 vCPUs (AMD EPYC).", "r²SCAN relaxation in our DFT code, 2 runs (131 to 233 atoms): 72 to 313 s each on 16 vCPUs (AMD EPYC).", "r²SCAN single point in our DFT code (233 atoms): 1,057 s on 16 vCPUs (AMD EPYC).", "r²SCAN single point in our DFT code (131 atoms): 83 s on 16 vCPUs (AMD EPYC)."]}